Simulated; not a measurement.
{"property": "adsorption energy", "adsorbate": "benzaldehyde", "adsorbate_name": "benzaldehyde", "adsorbate_formula": "C7H6O", "surface": "bare Mo(110)", "series": ["Adsorption of aldehydes and ketones on bare Mo(110), changing the groups on the carbonyl", "Adsorption of substituted benzenes on bare Mo(110), changing the substituent", "Adsorption of benzaldehyde on the close-packed faces of bare metals, changing the metal", "Adsorption of benzaldehyde on the metals, nitrides and oxides that meet in selective deposition, changing the surface"], "definition": "The energy of the slab with one adsorbate, less those of the relaxed clean slab and the free adsorbate, so that a negative one means binding. It has no zero-point, thermal or spin–orbit term.", "method": "Plane-wave PAW DFT, with a dipole correction and Gaussian smearing of 0.2 eV, extrapolated to none. r²SCAN+rVV10 relaxed the slabs at a cutoff of 570 eV with a Γ-centred 3×3 mesh. rev-vdW-DF2 and vdW-DF2 each relaxed the lowest structure and its references again, with no search of its own (so a looser form may be lower in it) and with the slab scaled to its own lattice, at 510 eV (570 for vdW-DF2). The free adsorbate is in a box, at Γ with 0.01 eV of smearing, relaxed from a conformer that the learned potential OrbMol chose. The DFT code's cutoffs are the middle of a smooth edge, and its single points have its search for lower electronic states. The slab's runs have no spin.", "slab": "The slab was cut from the bulk crystal, with 4 atomic layers. The lowest 2 are held at the bulk's places. Its cell has 64 Mo, and one adsorbate on one side, which is 0.89 per nm².", "search": "The learned potential PET-MAD with D3 and another learned potential proposed poses from 240 starts and 64 further moves. DFT took a few steps in 10 trials, and went on to relax 3. The search was for the whole molecule, and didn't look for its reactions, whose products may lie much lower. Starts were put in contact, so a barrier may lie between the gas and a structure here.", "known_errors": "Against 16 measured energies of NH₃ and small organic molecules on Cu, Ag, Au and Pt, r²SCAN+rVV10 failed our check. It missed them by 0.22 eV on average (31% of their mean), always binding too strongly, and changes between like cases by 0.22 eV (42%). The other methods' errors in the energies were 11% in rev-vdW-DF2, 34% in vdW-DF2 and 55% in RPBE (4 cases). Against the RPA on its own structures, on Cu, Ru, Mo and TiN, r²SCAN+rVV10 bound molecules more strongly by 0.42 eV on average (44%, in 38 cases), and atoms and radicals by 0.45 eV (12%, in 17). rev-vdW-DF2 did so by 21% and 13%. In 70 random cases, two searches that were at least as thorough as this one differed by over 0.05 eV in five (by up to 1.2 eV, or about 50%), and in a sixth only one of them found a minimum with the molecule whole. So a lower structure is missed in a few per cent or more. In 25 cases, 1.3 to 2 times the area moved the energy by 0.02 eV on average (1%), and 0.19 at most. On ten metallic faces two more held layers moved CO's and O's energies by 0.06 eV on average (2%), and by 0.13 at most.", "adsorption_energy_eV": {"r²SCAN+rVV10": -4.69, "rev-vdW-DF2": -4.22, "vdW-DF2": -2.08}, "agreement": "The 3 functionals agree on the sign. They span 2.61 eV, or 56% of r²SCAN+rVV10's value.", "log10_of_the_desorption_rate_per_s": {"about": "Only an estimate, which takes the binding energy for the barrier. Its prefactor of 1e16 per second is assumed, and could be off by two or three powers of ten. Each 0.1 eV of error in the energy is about another, and r²SCAN+rVV10 mostly binds too strongly, so the true rate is probably higher, and may lie outside the range. A reaction may come first.", "150 °C": {"r²SCAN+rVV10": -40, "range_over_the_functionals": [-40, -9]}, "300 °C": {"r²SCAN+rVV10": -25, "range_over_the_functionals": [-25, -2]}}, "in_r²SCAN+rVV10": {"geometry": {"about": "A bond here is a distance within 0.4 Å of the sum of two covalent radii, or 0.3 Å with H.", "binding": "Its O is bonded to 1 Mo of the surface; 7 of its C are each bonded to 1 Mo of the surface.", "bonds_to_the_surface": {"adsorbate O (which had bonds to 1 C) to surface Mo": {"ang": [1.99], "bond_index_ICOBI": [0.62]}, "adsorbate C (which had bonds to 3 C) to surface Mo": {"ang": [2.17], "bond_index_ICOBI": [0.34]}, "adsorbate C (which had bonds to 2 C and 1 H) to surface Mo": {"ang": [2.21, 2.21, 2.52, 2.53, 2.54], "bond_index_ICOBI": [0.43, 0.42, 0.2, 0.19, 0.22]}, "adsorbate C (which had bonds to 1 C, 1 H and 1 O) to surface Mo": {"ang": [2.35], "bond_index_ICOBI": [0.3]}}, "height_of_its_lowest_C_over_the_outermost_Mo_ang": 1.96, "its_most_changed_bonds_free_and_adsorbed_ang": {"C–O": [[1.209, 1.359]], "C–C": [[1.39, 1.454], [1.394, 1.455], [1.395, 1.455], [1.397, 1.45]], "C–H": [[1.083, 1.102], [1.083, 1.091], [1.085, 1.092], [1.113, 1.111]]}, "largest_move_in_the_slab_but_for_H_ang": {"Mo": 0.21}, "shortest_distance_to_its_periodic_images_ang": 5.15}, "parts_of_the_energy_eV": {"straining_the_slab": 0.36, "straining_the_adsorbate": 2.4, "between_its_periodic_images_without_the_slab": -0.02, "joining_the_two_in_those_shapes": -7.43}, "rVV10's_term_within_the_whole_eV": -0.83, "bader_charges_e": {"net_on_the_adsorbate's_atoms": -1.69, "at_its_closest_bonds_before_and_after": {"adsorbate O (which had bonds to 1 C)": [-1.16, -1.12], "adsorbate C (which had bonds to 3 C)": [-0.03, -0.15], "adsorbate C (which had bonds to 1 C, 1 H and 1 O)": [1.07, 0.37], "adsorbate C (which had bonds to 2 C and 1 H)": [0.0, -0.18]}}, "dipole_of_the_free_adsorbate_debye": 3.53, "work_function_clean_and_covered_eV": [4.74, 4.12], "d_band_centre_of_the_clean_site_from_the_fermi_level_eV": {"Mo": -0.22}, "other_relaxed_structures": [{"binding": "Its O is bonded to 1 Mo of the surface; 5 of its C are each bonded to 1 Mo of the surface; 2 of its C are each bonded to 2 Mo of the surface.", "closest_bonds": ["adsorbate O (which had bonds to 1 C) to surface Mo, 2.00 Å", "adsorbate C (which had bonds to 3 C) to surface Mo, 2.15 Å"], "energy_from_the_same_zero_eV": -4.64}], "structure": {"about": "In Å, from the slab's nearest atom, with z along the outward normal.", "cell_ang": [[10.891, 0.0, 0.0], [-3.63, 10.268, 0.0], [0.0, 0.0, 28.0]], "adsorbate": ["O -0.42 -0.18 1.93", "C -1.65 -0.73 1.78", "C -2.82 0.10 2.00", "C -2.71 1.54 1.96", "C -3.87 2.36 2.06", "C -5.17 1.74 1.84", "C -5.32 0.31 2.07", "C -4.15 -0.50 1.96", "H -1.74 -1.79 2.11", "H -1.75 1.96 2.27", "H -3.82 3.33 2.55", "H -6.04 2.35 2.12", "H -6.20 -0.08 2.57", "H -4.21 -1.55 2.27"], "nearest_atoms_of_the_slab": ["Mo 0.00 0.00 0.00", "Mo -2.75 -0.04 -0.17", "Mo -5.47 0.02 -0.12", "Mo -3.66 2.60 -0.13", "Mo -6.43 2.61 -0.18", "Mo -1.82 -2.58 -0.19", "Mo -0.92 2.58 -0.23", "Mo -4.59 -2.56 -0.22", "Mo -4.56 5.16 -0.20", "Mo -8.21 0.02 -0.22", "Mo 0.91 -2.58 -0.21", "Mo -7.27 5.15 -0.20", "Mo -9.09 2.58 -0.21", "Mo -1.84 5.16 -0.21", "Mo -7.29 -2.54 -0.21"]}}, "as_the_other_functionals_relaxed_it": {"rev-vdW-DF2": {"lattice_longer_by_percent": 0.1, "bond_from_its_O_to_Mo_ang": 1.99}, "vdW-DF2": {"lattice_longer_by_percent": 2.7, "binding": "Its O is bonded to 1 Mo of the surface; 6 of its C are each bonded to 1 Mo of the surface.", "bond_from_its_O_to_Mo_ang": 2.05}}, "orbital_levels_from_the_vacuum_eV": {"about": "An empty level within 1.2 eV of the vacuum is left out.", "r²SCAN+rVV10": {"free_adsorbate": {"highest_filled": -6.21, "lowest_empty": -2.72}}}, "runs_below": "They are those on the slab with its adsorbate, and any that ran out of memory. The references' had like inputs, and are left out with their warnings. The first steps were stopped after six on purpose, which the DFT code can call a failure.", "run_times": ["relaxations with a learned potential, and not DFT (78 atoms): 26 s on one shared H100.", "search for poses with the learned potential PET-MAD-S 1.6.0 and D3 (78 atoms): 934 s on 16 vCPUs (AMD EPYC).", "r²SCAN+rVV10 first steps from several poses in the DFT code, 3 runs (78 atoms): 874 to 1,376 s each on 8 vCPUs (AMD EPYC).", "r²SCAN+rVV10 relaxation, 3 runs (78 atoms): 328 to 422 s each on 8 vCPUs (AMD EPYC, Intel Xeon).", "run in the DFT code that needed more memory, 2 runs: 310 to 765 s each on 8 vCPUs (AMD EPYC, Intel Xeon).", "r²SCAN+rVV10 single point (78 atoms): 307 s on 16 vCPUs (AMD EPYC).", "r²SCAN+rVV10 single point (78 atoms): 554 s on 8 vCPUs (Intel Xeon).", "rev-vdW-DF2 relaxation (78 atoms): 219 s on 8 vCPUs (AMD EPYC).", "rev-vdW-DF2 single point (78 atoms): 110 s on 8 vCPUs (AMD EPYC).", "vdW-DF2 relaxation (78 atoms): 621 s on 8 vCPUs (AMD EPYC).", "vdW-DF2 single point (78 atoms): 63 s on 16 vCPUs (AMD EPYC)."]}